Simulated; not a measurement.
{"formula": "LaZnGa6", "space_group": "P4/mmm", "property": "electric field gradients and quadrupole couplings", "method": {"name": "r²SCAN", "program": "dft", "known_error": "In our tests on 74 crystals, 83 quadrupole couplings of various elements lay typically 10% from the measured ones, and within 25% four times in five, though small ones can be far off."}, "notes": ["The gradients are for atoms at rest. Vzz is the tensor's principal value of largest size. A coupling is the size of eQVzz/h, for the isotope's tabulated quadrupole moment Q (Stone, IAEA, INDC(NDS)-0833, 2021). A site's number counts its element's sites in the structure's order."], "caution": "Some of these results are doubtful; see the notes after them.", "structure": {"cell": {"a": 4.556, "c": 7.491}, "sites": [["La", "1a", 0, 0, 0], ["Zn", "1b", 0, 0, 0.5], ["Ga", "2h", 0.5, 0.5, 0.1631], ["Ga", "4i", 0, 0.5, 0.3271]], "relaxed_in": "r²SCAN", "starting_structure": "a calculated one from the Alexandria database"}, "values": {"sites": {"La": {"Vzz_1e21_V_per_m2": -1.53, "asymmetry": 0.0, "isotope": "139La", "quadrupole_coupling_size_MHz": 7.63, "highest_NQR_line_MHz": 1.63}, "Zn": {"Vzz_1e21_V_per_m2": -0.22, "asymmetry": 0.0, "isotope": "67Zn", "quadrupole_coupling_size_MHz": 0.647, "highest_NQR_line_MHz": 0.194}, "Ga1": {"Vzz_1e21_V_per_m2": -2.55, "asymmetry": 0.0, "Vzz_axis": "along c (towards a neighbouring Ga)", "isotope": "69Ga", "quadrupole_coupling_size_MHz": 10.5, "highest_NQR_line_MHz": 5.26}, "Ga2": {"Vzz_1e21_V_per_m2": -5.64, "asymmetry": 0.26, "Vzz_axis": "along c (towards a neighbouring Ga)", "isotope": "69Ga", "quadrupole_coupling_size_MHz": 23.3, "highest_NQR_line_MHz": 11.8}}}, "ground_state": {"method": "r²SCAN", "program": "dft", "energy_above_hull_meV_per_atom": 0, "magnetic_order": "none"}, "notes_on_the_results": {"notes": ["By Löwdin's projections, Ga1's p orbital along the axis of Vzz holds 0.76 electrons, and the two across it 0.75 each on average; Ga2's p orbital along the axis of Vzz holds 0.79 electrons, and the two across it 0.70 each on average. These counts move charge from anions to cations, so they compare only between sites with like neighbours, and to about 0.03 electron. In our tests an imbalance of under 0.2 electron followed the gradient poorly.", "At La and Zn, a coarser mesh of k-points may change the gradient by up to a quarter, or by 0.04 × 10²¹ V/m² where it is small."]}, "run_times": {"this_property": ["r²SCAN single point with electric field gradients (8 atoms, 2,592 k-points): 17 s on 16 vCPUs (AMD EPYC).", "r²SCAN single point with electric field gradients (8 atoms, 1,210 k-points): 29 s on 4 vCPUs (AMD EPYC).", "r²SCAN single point (8 atoms, 576 k-points): 22 s on 4 vCPUs (AMD EPYC).", "Together these used 7.9 vCPU-minutes."]}}